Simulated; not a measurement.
{"formula": "Cu2SBr2", "space_group": "C2/m", "property": "band gap", "method": {"name": "HSE06, without phonons or spin–orbit coupling", "program": "dft", "known_error": "In our tests HSE06 closed several narrow gaps, of up to 0.3 eV, and an optical one of 0.75 eV. A zero can also be false where the real crystal has a lower symmetry."}, "notes": ["The calculation keeps the crystal's symmetry, so it could miss a gap that needs orbitals or charges to order, or atoms to pair.", "The remaining notes are on the crystal's structure and ground state.", "r²SCAN binds monovalent Cu in halides too weakly against divalent Cu and the metal, by 0.3 to 0.5 eV for each Cu atom in our tests against measurement. So it makes the real CuCl, CuBr and CuI unstable, and halides with less Cu too stable."], "values": {"band_gap_eV": 0.0}, "structure": {"cell": {"a": 14.671, "b": 3.965, "c": 10.853, "beta": 131.63}, "sites": [["Cu", "4i", 0.0281, 0, 0.2887], ["Cu", "4i", 0.253, 0, 0.2326], ["S", "4i", 0.0647, 0, 0.1244], ["Br", "4i", 0.1811, 0, 0.8168], ["Br", "4i", 0.3792, 0, 0.5382]], "relaxed_in": "r²SCAN", "starting_structure": "a calculated one from the Alexandria database"}, "ground_state": {"method": "r²SCAN", "program": "dft", "energy_above_hull_meV_per_atom": 56, "band_gap_eV": 0.0, "magnetic_order": "none"}, "run_times": {"this_property": ["HSE06 single point with band energies (10 atoms, 81 k-points, bands at 8 k-points): 1.7 min on 16 vCPUs (Intel Xeon).", "HSE06 single point (10 atoms, 81 k-points): 46 s on 16 vCPUs (Intel Xeon).", "Together these used 40 vCPU-minutes."]}}